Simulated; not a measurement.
{"formula": "Cu4SnP10", "space_group": "R3m", "property": "point defect", "of": {"defect": "Se on P's site", "site": ["P", "9b", 0.1631, 0.8369, 0.832]}, "method": {"name": "r²SCAN supercell at one k-point, searched from several starting structures in PBEsol, corrected for its size, and set against HSE06's band edges", "program": "VASP 6.6.1, with our DFT code for the band edges and the permittivity, and pydefect 0.10.1 for the correction", "known_error": "Twenty donors' levels were 0.15 eV from measured ones on average, but the seven deeper than 0.1 eV were 0.4 off and the worst 1.4; formation energies were 0.5 eV off for Schottky and Frenkel pairs, nearly all in halides, and a like calculation of neutral oxygen vacancies was 0.8 eV off."}, "notes": ["Only the nearest neighbours are listed, so longer bonds may be left out."], "caution": "Some of these results are doubtful; see the notes after them.", "values": {"host_band_gap_eV": 1.04, "stable_charges": [1, 0], "transition_levels": [{"charges": "+1/0", "above_valence_band_eV": 1.03, "below_conduction_band_eV": 0.01, "kind": "shallow donor"}], "formation_energy_with_fermi_level_at_valence_band_top_eV": {"+1": 0.24, "0": 1.27}, "formation_energy_with_fermi_level_in_mid_gap_eV": 0.77, "growth_for_these_energies": {"favours_the_defect": "most", "chemical_potentials_from_elements_at_0_K_eV": {"Se": -0.5, "P": -0.12}, "in_equilibrium_with": ["solid Cu₂P₇ from the Materials Project", "solid CuP₂ from the Materials Project", "solid SnSe from the Materials Project"]}}, "structure": {"cell": {"a": 7.276, "c": 17.762}, "sites": [["Cu", "3a", 0, 0, 0], ["Cu", "9b", 0.1632, 0.8368, 0.2067], ["Sn", "3a", 0, 0, 0.4279], ["P", "3a", 0, 0, 0.873], ["P", "9b", 0.1631, 0.8369, 0.832], ["P", "9b", 0.1647, 0.8353, 0.7092], ["P", "9b", 0.1713, 0.8287, 0.3326]], "relaxed_in": "r²SCAN", "starting_structure": "a calculated one from the Materials Project"}, "ground_state": {"method": "r²SCAN", "program": "our DFT code", "energy_above_hull_meV_per_atom": 0, "magnetic_order": "none"}, "notes_on_the_results": {"notes": ["Charges from +1 to −1 were calculated, in a supercell of 60 atoms whose images lie 10.3 Å apart. There, at one mean-value k-point, away from Γ, VASP relaxed 13 defect structures with PBEsol, and then, with r²SCAN, the best at each charge that the defect held. A relaxation stops, often at its first step in the second functional, once it is predicted to gain under 4 meV more in the first or 8 meV in the second, and that gain is counted. One that runs out of steps may have up to 50 meV left. The size correction (after Kumagai and Oba) uses a static permittivity of 15.1 to 16.4 by axis. Of three sites it is on the one that is lowest at a charge of +1, by 0.03 and 0.52 eV in PBEsol. Its other charges were started only there, and on another site its levels may differ. Of the four sites that P has, only three were calculated.", "Aligned by the mean electrostatic potential, HSE06's valence-band top lies 0.39 eV below r²SCAN's, and its conduction-band bottom 0.05 eV above r²SCAN's, whose gap is 0.60 eV with the supercell's settings. These values leave out spin–orbit coupling, which hardly changes the ground state's gap. Unless it is said below, a deep level stays put while those edges move, so its depth changes by that edge's shift.", "The level (+1/0) is shallow: no deeper state of its electron was found by a search that began in PBEsol, and a hydrogen-like model with a calculated band mass of 0.22 free-electron masses binds it by roughly 0.012 eV.", "At a charge of +1, it has 2 P at 2.32 Å and 2 Cu at 2.41 Å, where P had 2 P at 2.18 Å and 2 Cu at 2.23 Å.", "With the Fermi level at the valence-band top, the formation energy is 3.22 eV at a charge of −1. By these runs that charge is never stable, and in a larger cell the defect may not keep it.", "The remaining notes are on the crystal's structure and ground state.", "At its size, the gap in r²SCAN is typically 20 to 40% too narrow, by our tests, and can be under half the real one."]}, "run_times": {"this_property": ["Our DFT code, r²SCAN single point (15 atoms, 50 k-points): 9 s on 4 vCPUs (Intel Xeon Platinum 8488C).", "Our DFT code, HSE06 single point with band energies (15 atoms, 4×4×4 k-mesh, bands at 2 k-points): 75 s on 16 vCPUs (AMD EPYC).", "Our DFT code, r²SCAN single point with band energies (15 atoms, 4×4×4 k-mesh, bands at 4 k-points): 8 s on 4 vCPUs (AMD EPYC).", "Our DFT code, r²SCAN DFPT Γ-point phonons, permittivity and Born charges with their ground state (15 atoms, 108 k-points, 6×6×6 k-mesh for the density and further k-points of its own for the field's response): 2.6 min on 16 vCPUs (AMD EPYC).", "pydefect, finite-size charge corrections, 13 runs: 2 to 3 s each on 4 vCPUs (AMD EPYC), summing to 33 s.", "Its runs, timed or not, include those on the perfect crystal, and any on an element, but not those behind its hull of competing phases."]}}